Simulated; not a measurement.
{"defect": "Zn in place of Hf", "place": "1.3 Å into the amorphous HfO₂ from interface 2, amorphous InGa₃Zn₂O₈ over amorphous HfO₂", "stack": "amorphous HfO₂ on amorphous InGa₃Zn₂O₈", "series": ["Zn on the Hf site of amorphous HfO₂ in a stack of amorphous HfO₂ on amorphous InGa₃Zn₂O₈, by its depth at interface 2, amorphous InGa₃Zn₂O₈ over amorphous HfO₂"], "model": "The clean cell has 260 atoms and is 11.0 × 11.0 Å in the plane. It repeats 14 Å of amorphous InGa₃Zn₂O₈ and 12 Å of amorphous HfO₂, with no vacuum. The periodic stack has 14 Å of amorphous InGa₃Zn₂O₈ and 12 Å of amorphous HfO₂, with two abrupt interfaces and no hydrogen. Both glasses were melted and quenched together, with walls to keep their cations from mixing, on the learned potential NEP89, and then annealed on the learned potential PET-MAD, while a restraint kept the layers from polarising along the normal. This one was chosen from 8 that r²SCAN relaxed, by their energies, gaps, built-in fields and odd coordinations. It was quenched as InGaZnO₄, and Ga then replaced half of the In, evenly in depth and on the sites with fewer neighbours. r²SCAN aged it by keeping whichever of 601 local disturbances lowered it, and relaxed its atoms and its period at a fixed area. The glass rearranged on that replacement, with atoms moving by up to 2.3 Å, so a site may have other neighbours than in the InGaZnO₄ stack. It is one model of many possible local structures.", "method": "Plane-wave PAW DFT in our DFT code, with waves that fade out about a cutoff of 510 eV and end at 561, the one k-point (¼, ¼, ¼) and 0.01 eV of Gaussian smearing. The meta-GGA r²SCAN and the screened hybrid HSE06 each relaxed all the atoms, at a fixed lattice. The learned potential PET-MAD, which knows no charge, relaxed 40 starts near this site and proposed 15 forms. Rough neutral single points, and then the relaxed states' orbitals, suggested which charges could be stable with the Fermi level between about -0.2 and 4.5 eV on HSE06's scale below. No charge past ±4 was tried, nor past ±2 in a cell that differs from the clean one only by an O atom or an added H. r²SCAN relaxed the likeliest forms, and some that were built by rule, with the charge +4, +3, +2, +1, 0, −1 or −2. In each charge that it held, it also relaxed any new form among the lowest two that another learned potential found from those forms and 32 or more distortions. That search had two rounds, whose starts and forms are counted together, repeats included. The second had more and other distortions, and handed up to twice as many forms to r²SCAN. HSE06 relaxed the lowest of them and further starts, with the charge +2, +1, 0, −1 or −2. Each charge's lowest state was then solved again, in every functional, with a free spin and a search for lower electronic states. A charge counts only if it stays at the defect. Its periodic images are removed by this study's own solution of Komsa and Pasquarello's model, with a Gaussian charge and a fitted dipole between layers of calculated permittivity, lined up at the far atoms. As a check, HSE06 relaxed each state again in a cell of twice the area, without that search. A layer's band edges are calculated apart, in the same functional on a k-mesh, and lined up by the potential at its inner atoms. They are the bulk material's, and lack a thin layer's confinement, though a monolayer's are those of the lone sheet. A crystal's have r²SCAN's shift from spin–orbit coupling, which nothing else has, and a glass's lie in the tails of its bands. No energy has vibrations or temperature.", "known_errors": "Against 10 measured levels of dangling bonds at Si and SiC under SiO₂, HSE06 was 0.58 eV off on average (28% of the gap). That failed our check, as it did no better between like cases than predicting no change. On Si its +1/0 levels were on average 0.31 eV too low (28%), and its 0/−1 levels 0.13 eV too high (12%). On SiC those of a C adatom over a second-layer C, which may not be the measured centre, were 2.01 eV too high (62%). Against 46 measured levels of main-group defects in bulk crystals, placed in the middle of such stacks' channels, HSE06 gave a value for 43, and was 0.13 eV off on average (7% of the gap). That missed our marks, but beat predicting no change between like cases. Against 24 measured levels of transition metals placed likewise, HSE06 was 0.18 eV off on average (13% of the gap). That passed our check. Against 9 measured levels in insulators, which are less surely assigned, HSE06 gave a value for 7, and was 0.54 eV off on average (8% of the insulator's calculated gap), mostly too low. That missed our marks, but beat predicting no change between like cases. Against 36 measured valence offsets at insulators, HSE06 was 0.73 eV off on average (36% of their size), mostly too low. That missed our marks, but beat predicting no change between like cases. HSE06's isotropic hyperfine couplings were a median of 22% from 9 measured ones. That missed our marks, but beat predicting no change between like cases. A 4×4 k-mesh moved r²SCAN's formation energies of seven defects by up to 0.03 eV (about 1%) in a stack on Si that is 12 Å wide, and a Si vacancy's by 0.18 eV (about 5%) in one of 11 Å. The search for forms had one round unless the method says two, and it can miss a lower one, above all in a glass. After one round, a harder search put some charge over 0.1 eV lower in r²SCAN in 18 of 70 random defects, by 0.55 eV on average (19% of those formation energies) and up to 1.3. After two, a third round did so in 8 of 50 others, by 0.47 eV on average (23% of those formation energies) and up to 1.0. A state with fewer than two unpaired electrons had our DFT code's light search for lower electronic states, and its standard one lowered none of 180 such states. In 139 defects, VASP's r²SCAN levels on the same structures differed by 0.02 eV on average (0.8% of the first layer's HSE06 gap).", "notes": ["In HSE06's charge +2 the stack's own anions have bonded to each other (O61–O207 and O183–O246), which takes two holes. A level that makes such a bond may be the stack's own, and the search reaches it beside only some defects.", "A cell of twice the area moves HSE06's energy of charge +2 by +0.16 eV and −2 by -0.16 eV, so the values aren't converged to better than that.", "The defect may have further levels in its own layer's wider gap, since a charge whose orbital lies in the bands of amorphous InGa₃Zn₂O₈ can't be kept on it here.", "HSE06's charge +1 has opposed spins, and is a broken-symmetry state.", "In HSE06 the valence band of amorphous HfO₂ reaches into the gap of amorphous InGa₃Zn₂O₈, to 0.07 eV, so a level or a Fermi level under that lies in that band."], "conventions": "Edges, levels and orbitals count from each functional's own valence edge of amorphous InGa₃Zn₂O₈, where that layer comes nearest to the defect. A formation energy has the Fermi level there, and exchanges atoms with hcp Zn and hcp Hf. A solid element has its r²SCAN structure, a dense k-mesh, and no spin unless it's Cr, Mn, Fe, Co or Ni. A hybrid's energy for a metal is a doubtful zero, as the program often warned there of an unstable state, and its search lowered Co and Ni by 0.1 to 0.3 eV an atom. Atoms keep their numbers in the clean stack. The near atoms' places count from the defect's centre, with z across the layers. Each is at its periodic image nearest that, so a bond may cross the cell's edge. An IAO charge is an atom's charge in our DFT code's intrinsic atomic orbitals. A distortion includes any shift of whole layers against each other, which so small a cell can exaggerate.", "the_site_in_the_clean_stack_in_HSE06": {"atoms": [{"atom": "Hf149", "bonds_angstrom": ["O 2.039", "O 2.060", "O 2.070", "O 2.096", "O 2.116", "O 2.210"], "iao_charge": 1.55}]}, "band_edges_eV": {"HSE06": {"amorphous InGa₃Zn₂O₈": {"valence": 0.0, "conduction": 2.86}, "amorphous HfO₂": {"valence": 0.07, "conduction": 5.63}}, "HISS": {"amorphous InGa₃Zn₂O₈": {"valence": 0.0, "conduction": 3.81}, "amorphous HfO₂": {"valence": 0.14, "conduction": 6.5}}, "TASK": {"amorphous InGa₃Zn₂O₈": {"valence": 0.0, "conduction": 2.71}, "amorphous HfO₂": {"valence": -0.08, "conduction": 5.24}}, "r²SCAN": {"amorphous InGa₃Zn₂O₈": {"valence": 0.0, "conduction": 1.71}, "amorphous HfO₂": {"valence": -0.06, "conduction": 4.38}}}, "lowest held charges as the Fermi level rises through the gap of amorphous InGa₃Zn₂O₈": {"HSE06": ["+2", "−2"], "HISS": ["+2", "−2"], "TASK": ["+2", "−1", "−2"]}, "charge_transition_levels": [{"charges": "+2/+1", "eV": {"HSE06": 2.64, "HISS": 3.43}, "against amorphous InGa₃Zn₂O₈": {"in the gap": ["HSE06", "HISS"]}, "in_HSE06": {"both_charges_can_be_the_lowest": false, "mass_weighted_distortion_angstrom_root_u": 11.2, "note": "The two charges differ in their bonds, so the distortion and any relaxation energy include that rebonding, which may have a barrier.", "note_on_the_distortion": "Its largest move is Zn49's, about 6 Å from the defect, and may be a rearrangement of the stack's own. The atoms within 5 Å of the defect give 7.2 Å√u.", "from the edges of amorphous InGa₃Zn₂O₈, eV": {"over_valence": 2.64, "under_conduction": 0.22}, "from the edges of amorphous HfO₂, eV": {"over_valence": 2.56, "under_conduction": 2.99}, "eV in a cell of twice the area": 2.51}}, {"charges": "+2/−2", "eV": {"HSE06": 1.44, "HISS": 1.97, "TASK": 0.35}, "against amorphous InGa₃Zn₂O₈": {"in the gap": ["HSE06", "HISS", "TASK"]}, "in_HSE06": {"both_charges_can_be_the_lowest": true, "mass_weighted_distortion_angstrom_root_u": 15.9, "note": "The two charges differ in their bonds, so the distortion and any relaxation energy include that rebonding, which may have a barrier.", "from the edges of amorphous InGa₃Zn₂O₈, eV": {"over_valence": 1.44, "under_conduction": 1.42}, "from the edges of amorphous HfO₂, eV": {"over_valence": 1.36, "under_conduction": 4.19}, "eV in a cell of twice the area": 1.36}}, {"charges": "+1/0", "eV": {"HSE06": 0.6, "HISS": 0.96}, "against amorphous InGa₃Zn₂O₈": {"in the gap": ["HSE06", "HISS"]}, "in_HSE06": {"both_charges_can_be_the_lowest": false, "mass_weighted_distortion_angstrom_root_u": 5.3, "from the edges of amorphous InGa₃Zn₂O₈, eV": {"over_valence": 0.6, "under_conduction": 2.26}, "from the edges of amorphous HfO₂, eV": {"over_valence": 0.53, "under_conduction": 5.02}, "eV in a cell of twice the area": 0.53}}, {"charges": "0/−1", "eV": {"HSE06": 1.22, "HISS": 1.63, "TASK": 0.33, "r²SCAN": 0.43}, "against amorphous InGa₃Zn₂O₈": {"in the gap": ["HSE06", "HISS", "TASK", "r²SCAN"]}, "in_HSE06": {"both_charges_can_be_the_lowest": false, "mass_weighted_distortion_angstrom_root_u": 4.1, "from the edges of amorphous InGa₃Zn₂O₈, eV": {"over_valence": 1.22, "under_conduction": 1.64}, "from the edges of amorphous HfO₂, eV": {"over_valence": 1.14, "under_conduction": 4.41}, "at the fixed atoms of charge 0": {"vertical_level_eV": 2.48, "relaxation_energy_eV": 1.27}, "eV in a cell of twice the area": 1.19}}, {"charges": "−1/−2", "eV": {"HSE06": 1.3, "HISS": 1.84, "TASK": 0.4, "r²SCAN": 0.57}, "against amorphous InGa₃Zn₂O₈": {"in the gap": ["HSE06", "HISS", "TASK", "r²SCAN"]}, "in_HSE06": {"both_charges_can_be_the_lowest": false, "mass_weighted_distortion_angstrom_root_u": 4.2, "from the edges of amorphous InGa₃Zn₂O₈, eV": {"over_valence": 1.3, "under_conduction": 1.57}, "from the edges of amorphous HfO₂, eV": {"over_valence": 1.22, "under_conduction": 4.33}, "at the fixed atoms of charge −1": {"vertical_level_eV": 2.61, "relaxation_energy_eV": 1.31}, "at the fixed atoms of charge −2": {"vertical_level_eV": 0.32, "relaxation_energy_eV": 0.98}, "eV in a cell of twice the area": 1.21}}], "U = E(q+1) + E(q−1) − 2E(q), in eV, by q": {"+1": {"HSE06": -2.03, "HISS": -2.47}, "0": {"HSE06": 0.61, "HISS": 0.67}, "−1": {"HSE06": 0.08, "HISS": 0.2, "TASK": 0.07, "r²SCAN": 0.14}}, "charge_states": [{"charge": "+2", "formation_energy_eV": {"HSE06": 6.58, "HISS": 5.99}, "in_HSE06": {"net_spin_moment_mu_B": 0, "atoms": [{"atom": "Zn261", "bonds_angstrom": {"O238": 1.954, "O244": 1.974, "O256": 1.99, "O108": 2.023}, "bond_angles_degrees": [88.7, 101.9, 111.3, 112.9, 118.1, 118.6], "iao_charge": 1.51}, {"atom": "Ga27", "bonds_angstrom": {"O81": 1.859, "O181": 1.867, "O75": 1.882, "O240": 1.906}, "bond_angles_degrees": [83.3, 95.3, 102.1, 111.9, 129.4, 129.8], "iao_charge": 1.06, "iao_charge_in_the_clean_stack": 1.04}, {"atom": "O61", "bonds_angstrom": {"O207": 1.456, "Hf150": 2.054}, "bond_angles_degrees": [102.1], "iao_charge": -0.43, "iao_charge_in_the_clean_stack": -0.79}, {"atom": "In39", "bonds_angstrom": {"O225": 2.091, "O102": 2.099, "O125": 2.104, "O70": 2.159, "O181": 2.256}, "iao_charge": 1.17, "iao_charge_in_the_clean_stack": 1.18}, {"atom": "Zn49", "bonds_angstrom": {"O228": 1.949, "O96": 1.971, "O110": 1.994, "O215": 2.28}, "bond_angles_degrees": [83.6, 90.7, 114.8, 117.8, 118.9, 122.3], "iao_charge": 1.49, "iao_charge_in_the_clean_stack": 1.47}, {"atom": "O98", "bonds_angstrom": {"In38": 2.084, "Hf148": 2.15, "Hf169": 2.158}, "bond_angles_degrees": [91.0, 107.1, 145.4], "iao_charge": -0.87, "iao_charge_in_the_clean_stack": -0.99}, {"atom": "Hf167", "bonds_angstrom": {"O201": 2.034, "O92": 2.051, "O254": 2.052, "O139": 2.117, "O221": 2.123, "O243": 2.203}, "iao_charge": 1.54, "iao_charge_in_the_clean_stack": 1.52}, {"atom": "O246", "bonds_angstrom": {"O183": 1.451, "Hf160": 2.24, "Hf180": 2.353}, "bond_angles_degrees": [104.8, 117.5, 118.1], "iao_charge": -0.44, "iao_charge_in_the_clean_stack": -0.8}], "new_bonds_angstrom": {"Ga36–O102": 2.28, "Zn49–O215": 2.28, "O61–O207": 1.46, "O108–Zn261": 2.02, "O183–O246": 1.45, "O238–Zn261": 1.95, "O244–Zn261": 1.97, "O256–Zn261": 1.99}, "broken_bonds_angstrom": {"Ga27–O61": 2.65, "In39–O61": 2.99, "Zn49–O98": 3.15, "Hf167–O246": 2.93}, "largest_move_of_a_host_atom_angstrom": {"within 5 Å": 0.86, "beyond": 0.74}, "included_correction_for_periodic_images_eV": 0.06, "near_atoms_angstrom": {"Zn261": [-0.02, 0.11, 0.07], "O244": [-0.1, -1.66, -0.8], "O256": [1.93, 0.48, 0.08], "O238": [0.0, 0.17, 2.02], "O108": [-1.06, 1.64, -0.76], "O183": [0.01, 0.2, -2.94], "Zn46": [0.53, 2.02, 2.35], "O207": [-3.07, -0.37, 0.66], "O62": [-0.96, -2.34, 2.06], "Hf169": [0.24, -3.24, 0.51], "O186": [1.86, -2.45, 1.36], "Hf155": [3.18, -1.03, 0.47], "Hf156": [-0.14, 2.29, -2.54], "Hf175": [-0.02, -1.96, -2.82], "O99": [1.13, 3.2, 0.82], "Ga35": [0.17, -1.1, 3.35], "Hf150": [-2.89, 2.25, -0.19], "O61": [-3.48, 0.9, 1.25], "O81": [-1.1, 2.13, 3.59], "O246": [0.22, 0.69, -4.29], "O125": [3.97, 1.47, 1.3], "Hf148": [-0.13, 4.72, 0.23], "O75": [-3.29, -0.45, 3.39], "Ga27": [-2.77, 1.32, 3.76], "O96": [2.06, 2.57, 3.56], "O98": [0.09, -4.91, 1.87], "O254": [-0.07, 3.54, -4.19], "In38": [-0.78, -4.18, 3.63], "Hf160": [-1.79, 0.52, -5.27], "O225": [-4.49, 3.34, 0.91], "O92": [2.46, 2.17, -4.77], "Hf180": [2.1, -0.1, -5.46], "O181": [-3.75, 2.9, 3.62], "Zn49": [1.65, 4.44, 4.04], "O70": [5.04, 0.93, 3.85], "In39": [5.35, 2.55, 2.46], "O240": [-3.11, 0.8, 5.56], "O110": [2.79, -5.2, 3.14], "Hf167": [0.97, 3.04, -5.88], "O228": [-0.11, 5.0, 4.67], "O243": [-0.86, 1.98, -6.51], "O139": [1.51, 1.27, -6.91], "O102": [4.74, 3.84, 4.0], "O221": [1.71, 4.93, -5.28], "O215": [2.21, 3.76, 6.15], "O201": [1.09, 4.05, -7.64]}}, "change of HSE06's formation energy in a cell of twice the area, eV": 0.16}, {"charge": "+1", "formation_energy_eV": {"HSE06": 9.21, "HISS": 9.42}, "in_HSE06": {"net_spin_moment_mu_B": 1, "atoms": [{"atom": "Zn261", "bonds_angstrom": {"O238": 1.976, "O244": 1.992, "O256": 2.01, "O108": 2.045}, "bond_angles_degrees": [88.5, 107.0, 110.0, 110.3, 112.1, 123.2], "iao_charge": 1.52}, {"atom": "O183", "bonds_angstrom": {"Hf175": 2.065, "Hf156": 2.134}, "bond_angles_degrees": [159.0], "iao_charge": -0.54, "iao_charge_in_the_clean_stack": -0.74}, {"atom": "O199", "bonds_angstrom": {"Hf180": 2.18, "Hf175": 2.224, "Hf142": 2.37}, "bond_angles_degrees": [100.2, 121.2, 137.5], "iao_charge": -0.59, "iao_charge_in_the_clean_stack": -0.8}, {"atom": "O61", "bonds_angstrom": {"Ga27": 1.974, "Hf150": 2.013}, "bond_angles_degrees": [139.5], "iao_charge": -0.56, "iao_charge_in_the_clean_stack": -0.79}, {"atom": "O246", "bonds_angstrom": {"Hf180": 2.177, "Hf160": 2.179, "Hf156": 2.439, "Hf167": 2.632}, "bond_angles_degrees": [83.6, 90.2, 101.3, 101.7, 124.4, 134.3], "iao_charge": -0.6, "iao_charge_in_the_clean_stack": -0.8}, {"atom": "O67", "bonds_angstrom": {"Hf152": 1.97, "Zn53": 1.993, "Hf141": 2.152}, "bond_angles_degrees": [93.2, 121.4, 140.6], "iao_charge": -0.91, "iao_charge_in_the_clean_stack": -0.92}, {"atom": "Hf145", "bonds_angstrom": {"O184": 2.017, "O219": 2.025, "O204": 2.034, "O258": 2.158, "O225": 2.17, "O224": 2.228}, "iao_charge": 1.55, "iao_charge_in_the_clean_stack": 1.54}], "new_bonds_angstrom": {"O108–Zn261": 2.04, "Hf150–O207": 2.57, "O238–Zn261": 1.98, "O244–Zn261": 1.99, "O256–Zn261": 2.01}, "broken_bonds_angstrom": {"O67–Hf145": 3.13}, "largest_move_of_a_host_atom_angstrom": {"within 5 Å": 0.58, "beyond": 0.2}, "hirshfeld_spins": {"O183": 0.68, "O199": 0.6, "O61": -0.52, "O246": 0.52}, "hyperfine_couplings_MHz": [{"atom": "O61", "isotope": "O-17", "isotropic": 80.9, "principal_values": [-11.2, -9.5, 263.3]}, {"atom": "O183", "isotope": "O-17", "isotropic": -74.2, "principal_values": [-258.4, -10.6, 46.6]}, {"atom": "O199", "isotope": "O-17", "isotropic": -55.3, "principal_values": [-251.6, 40.8, 45.0]}, {"atom": "O246", "isotope": "O-17", "isotropic": -71.5, "principal_values": [-246.0, 11.0, 20.3]}], "included_correction_for_periodic_images_eV": -0.04, "near_atoms_angstrom": {"Zn261": [-0.02, 0.02, 0.03], "O244": [-0.18, -1.84, -0.66], "O256": [1.94, 0.45, 0.13], "O238": [-0.08, 0.09, 2.0], "O108": [-1.05, 1.6, -0.76], "O183": [0.24, 0.03, -2.46], "O207": [-2.94, -0.42, 0.49], "Zn46": [0.44, 1.94, 2.32], "Hf156": [-0.09, 2.14, -2.58], "Hf175": [-0.09, -1.99, -2.71], "O186": [1.85, -2.48, 1.34], "Hf155": [3.18, -1.07, 0.48], "O62": [-0.99, -2.44, 2.15], "Hf169": [0.21, -3.34, 0.64], "O99": [1.11, 3.14, 0.79], "Ga35": [0.16, -1.12, 3.38], "Hf150": [-2.89, 2.09, -0.07], "O61": [-3.46, 1.35, 1.71], "O199": [1.7, -1.23, -3.79], "O246": [0.32, 0.82, -4.59], "Ga27": [-2.86, 1.33, 3.59], "Hf142": [3.85, -1.31, -2.81], "O258": [-3.74, 3.47, -1.55], "Hf141": [2.89, -4.24, -1.65], "O219": [4.39, 2.83, -1.72], "Hf160": [-1.71, 0.49, -5.31], "O204": [3.76, 4.14, 0.33], "O67": [4.03, -4.04, 0.16], "O225": [-4.58, 3.42, 0.87], "Hf180": [2.11, 0.01, -5.54], "Zn53": [2.89, -5.35, 1.15], "Hf152": [-5.15, -3.6, 0.78], "O224": [-4.05, -5.2, -0.15], "Hf167": [0.99, 3.02, -5.89], "Hf145": [5.42, 4.33, -0.82], "O184": [4.79, -5.21, -2.06]}}, "change of HSE06's formation energy in a cell of twice the area, eV": 0.03}, {"charge": "0", "formation_energy_eV": {"HSE06": 9.82, "HISS": 10.38, "r²SCAN": 9.63}, "in_HSE06": {"net_spin_moment_mu_B": 2, "atoms": [{"atom": "Zn261", "bonds_angstrom": {"O238": 1.991, "O244": 2.01, "O256": 2.015, "O108": 2.065, "O183": 2.246}, "iao_charge": 1.53}, {"atom": "O183", "bonds_angstrom": {"Hf175": 2.092, "Hf156": 2.13, "Zn261": 2.246}, "bond_angles_degrees": [101.0, 101.6, 152.1], "iao_charge": -0.52, "iao_charge_in_the_clean_stack": -0.74}, {"atom": "O61", "bonds_angstrom": {"Ga27": 1.964, "Hf150": 2.017}, "bond_angles_degrees": [139.4], "iao_charge": -0.57, "iao_charge_in_the_clean_stack": -0.79}, {"atom": "O207", "bonds_angstrom": {"Ga31": 1.842, "Hf151": 2.254, "Hf150": 2.53}, "bond_angles_degrees": [93.4, 120.9, 139.1], "iao_charge": -0.66, "iao_charge_in_the_clean_stack": -0.82}, {"atom": "O67", "bonds_angstrom": {"Hf152": 1.969, "Zn53": 1.994, "Hf141": 2.156}, "bond_angles_degrees": [92.7, 121.4, 140.2], "iao_charge": -0.91, "iao_charge_in_the_clean_stack": -0.92}, {"atom": "Hf145", "bonds_angstrom": {"O184": 2.005, "O219": 2.025, "O204": 2.04, "O258": 2.15, "O225": 2.163, "O224": 2.24}, "iao_charge": 1.54, "iao_charge_in_the_clean_stack": 1.54}], "new_bonds_angstrom": {"O108–Zn261": 2.07, "Hf150–O207": 2.53, "O183–Zn261": 2.25, "O238–Zn261": 1.99, "O244–Zn261": 2.01, "O256–Zn261": 2.02}, "broken_bonds_angstrom": {"O67–Hf145": 3.16}, "largest_move_of_a_host_atom_angstrom": {"within 5 Å": 0.6, "beyond": 0.2}, "hirshfeld_spins": {"O183": 0.71, "O61": 0.5, "O207": 0.42, "O199": 0.11}, "hyperfine_couplings_MHz": [{"atom": "O183", "isotope": "O-17", "isotropic": -23.0, "principal_values": [-142.4, 36.5, 36.9]}, {"atom": "O61", "isotope": "O-17", "isotropic": -40.9, "principal_values": [-129.2, 2.9, 3.6]}, {"atom": "O207", "isotope": "O-17", "isotropic": -36.3, "principal_values": [-110.2, 0.4, 0.9]}, {"atom": "O199", "isotope": "O-17", "isotropic": -11.2, "principal_values": [-31.1, -1.3, -1.1]}], "localised_orbitals": [{"eV": 2.23, "spin": "down", "filling": 0.0, "share_on_the_near_atoms": 0.81, "largest_shares": {"O183": 0.63, "O199": 0.1}}], "included_correction_for_periodic_images_eV": 0.0, "near_atoms_angstrom": {"Zn261": [0.0, 0.0, 0.0], "O238": [-0.11, 0.07, 1.99], "O244": [-0.2, -1.89, -0.65], "O256": [1.96, 0.44, 0.18], "O108": [-1.06, 1.6, -0.76], "O183": [0.21, 0.05, -2.24], "Zn46": [0.43, 1.92, 2.29], "O207": [-2.97, -0.41, 0.48], "Hf175": [-0.01, -1.97, -2.73], "Hf156": [-0.09, 2.13, -2.62], "Hf155": [3.17, -1.12, 0.48], "O186": [1.84, -2.5, 1.38], "O99": [1.11, 3.12, 0.78], "O62": [-1.0, -2.46, 2.15], "Hf169": [0.21, -3.37, 0.63], "Ga35": [0.15, -1.14, 3.37], "Hf150": [-2.9, 2.06, -0.08], "Ga31": [-2.6, -1.52, 1.9], "O61": [-3.47, 1.34, 1.72], "Ga27": [-2.85, 1.32, 3.58], "Hf151": [-4.71, -0.81, -0.89], "O258": [-3.73, 3.45, -1.55], "Hf141": [2.89, -4.28, -1.65], "O219": [4.4, 2.81, -1.72], "O204": [3.75, 4.14, 0.31], "O67": [4.03, -4.04, 0.16], "O225": [-4.58, 3.42, 0.88], "Zn53": [2.9, -5.36, 1.15], "Hf152": [-5.14, -3.61, 0.76], "O224": [-4.04, -5.2, -0.16], "Hf145": [5.43, 4.31, -0.83], "O184": [4.8, -5.24, -2.06]}}, "change of HSE06's formation energy in a cell of twice the area, eV": -0.04, "higher_forms_without_the_electronic_search": {"r²SCAN": [{"eV_higher": 0.38, "net_spin_moment_mu_B": 0, "new_bonds_angstrom": {"O108–O183": 1.49, "Hf150–O207": 2.49, "O183–Zn261": 1.96, "O238–Zn261": 1.9, "O244–Zn261": 1.95, "O256–Zn261": 1.96}, "broken_bonds_angstrom": {"O125–Hf155": 2.92, "Hf175–O183": 3.02}}, {"eV_higher": 0.57, "net_spin_moment_mu_B": 0, "new_bonds_angstrom": {"O108–Zn261": 2.07, "Hf150–O207": 2.51, "O183–Zn261": 2.0, "O238–Zn261": 2.01, "O244–Zn261": 2.01, "O256–Zn261": 2.05}, "broken_bonds_angstrom": {"O67–Hf145": 3.18, "O125–Hf155": 2.9}}]}}, {"charge": "−1", "formation_energy_eV": {"HSE06": 11.03, "HISS": 12.02, "r²SCAN": 10.06}, "in_HSE06": {"net_spin_moment_mu_B": 1, "atoms": [{"atom": "Zn261", "bonds_angstrom": {"O238": 1.99, "O244": 2.016, "O256": 2.037, "O108": 2.057, "O183": 2.236}, "iao_charge": 1.53}, {"atom": "O183", "bonds_angstrom": {"Hf175": 2.098, "Hf156": 2.12, "Zn261": 2.236}, "bond_angles_degrees": [100.7, 101.4, 153.3], "iao_charge": -0.53, "iao_charge_in_the_clean_stack": -0.74}, {"atom": "O67", "bonds_angstrom": {"Hf152": 1.972, "Zn53": 1.996, "Hf141": 2.15}, "bond_angles_degrees": [92.4, 121.2, 139.7], "iao_charge": -0.91, "iao_charge_in_the_clean_stack": -0.92}, {"atom": "Hf145", "bonds_angstrom": {"O184": 2.019, "O219": 2.033, "O204": 2.048, "O225": 2.098, "O258": 2.132, "O224": 2.253}, "iao_charge": 1.54, "iao_charge_in_the_clean_stack": 1.54}, {"atom": "O125", "bonds_angstrom": {"Zn50": 2.01, "Hf162": 2.036, "In39": 2.135}, "bond_angles_degrees": [93.8, 116.0, 132.3], "iao_charge": -0.95, "iao_charge_in_the_clean_stack": -0.94}, {"atom": "Hf155", "bonds_angstrom": {"O256": 1.988, "O189": 2.081, "O186": 2.13, "O230": 2.14, "O192": 2.165, "O106": 2.166}, "iao_charge": 1.53, "iao_charge_in_the_clean_stack": 1.55}], "new_bonds_angstrom": {"O108–Zn261": 2.06, "Hf150–O207": 2.46, "O183–Zn261": 2.24, "O238–Zn261": 1.99, "O244–Zn261": 2.02, "O256–Zn261": 2.04}, "broken_bonds_angstrom": {"O67–Hf145": 3.18, "O125–Hf155": 2.98}, "largest_move_of_a_host_atom_angstrom": {"within 5 Å": 0.51, "beyond": 0.23}, "hirshfeld_spins": {"O183": 0.7}, "hyperfine_couplings_MHz": [{"atom": "O183", "isotope": "O-17", "isotropic": -44.7, "principal_values": [-281.0, 72.9, 73.8]}, {"atom": "O108", "isotope": "O-17", "isotropic": -28.3, "principal_values": [-65.0, -10.2, -9.7]}, {"atom": "O199", "isotope": "O-17", "isotropic": -19.4, "principal_values": [-54.3, -2.1, -1.7]}, {"atom": "Zn261", "isotope": "Zn-67", "isotropic": -27.3, "principal_values": [-31.2, -28.1, -22.6]}], "localised_orbitals": [{"eV": 2.34, "spin": "down", "filling": 0.0, "share_on_the_near_atoms": 0.83, "largest_shares": {"O183": 0.63, "O108": 0.1}}], "included_correction_for_periodic_images_eV": 0.08, "near_atoms_angstrom": {"Zn261": [-0.03, -0.01, 0.0], "O238": [-0.14, 0.09, 1.98], "O256": [1.95, 0.43, 0.18], "O244": [-0.17, -1.91, -0.65], "O108": [-1.09, 1.6, -0.74], "O183": [0.17, 0.06, -2.23], "O207": [-2.91, -0.49, 0.3], "Zn46": [0.4, 1.93, 2.29], "Hf156": [-0.12, 2.13, -2.59], "Hf175": [0.0, -1.97, -2.72], "O186": [1.83, -2.49, 1.38], "O99": [1.1, 3.11, 0.78], "Hf155": [3.17, -1.11, 0.47], "O62": [-1.0, -2.44, 2.15], "Hf169": [0.2, -3.37, 0.64], "Ga35": [0.13, -1.14, 3.35], "Hf150": [-2.95, 1.96, 0.03], "Hf162": [2.8, 2.33, -0.17], "O189": [2.69, -2.21, -1.23], "Zn50": [2.99, 0.92, 2.95], "O230": [3.41, -0.96, 2.59], "O106": [4.32, -0.27, -1.16], "O125": [3.96, 1.63, 1.34], "O258": [-3.74, 3.47, -1.53], "Hf141": [2.89, -4.27, -1.65], "O219": [4.39, 2.8, -1.73], "O192": [5.26, -1.53, 0.84], "O204": [3.69, 4.17, 0.24], "O67": [4.01, -4.02, 0.17], "O225": [-4.65, 3.49, 0.86], "Zn53": [2.88, -5.35, 1.15], "Hf152": [-5.16, -3.61, 0.76], "In39": [-5.49, 2.54, 2.5], "O224": [-4.04, -5.2, -0.13], "Hf145": [5.43, 4.31, -0.84], "O184": [4.8, -5.21, -2.06]}}, "change of HSE06's formation energy in a cell of twice the area, eV": -0.07, "higher_forms_without_the_electronic_search": {"r²SCAN": [{"eV_higher": 0.25, "net_spin_moment_mu_B": 1, "new_bonds_angstrom": {"O67–Hf155": 2.43, "O108–Zn261": 2.11, "Hf175–O189": 2.81, "O183–Zn261": 2.05, "O207–Zn261": 2.09, "O238–Zn261": 2.06, "O244–Zn261": 2.04}, "broken_bonds_angstrom": {"O67–Hf145": 3.55, "O125–Hf155": 3.2}}]}}, {"charge": "−2", "formation_energy_eV": {"HSE06": 12.33, "HISS": 13.86, "r²SCAN": 10.63}, "in_HSE06": {"net_spin_moment_mu_B": 0, "atoms": [{"atom": "Zn261", "bonds_angstrom": {"O238": 2.043, "O183": 2.051, "O244": 2.058, "O256": 2.111, "O108": 2.155}, "iao_charge": 1.53}, {"atom": "O67", "bonds_angstrom": {"Hf152": 1.974, "Zn53": 2.002, "Hf141": 2.173}, "bond_angles_degrees": [91.9, 120.6, 140.0], "iao_charge": -0.92, "iao_charge_in_the_clean_stack": -0.92}, {"atom": "Hf145", "bonds_angstrom": {"O184": 2.008, "O219": 2.033, "O204": 2.045, "O225": 2.105, "O258": 2.128, "O224": 2.254}, "iao_charge": 1.53, "iao_charge_in_the_clean_stack": 1.54}, {"atom": "O125", "bonds_angstrom": {"Zn50": 2.002, "Hf162": 2.04, "In39": 2.12}, "bond_angles_degrees": [95.0, 115.3, 132.5], "iao_charge": -0.95, "iao_charge_in_the_clean_stack": -0.94}, {"atom": "Hf155", "bonds_angstrom": {"O256": 1.98, "O189": 2.078, "O186": 2.136, "O230": 2.156, "O106": 2.169, "O192": 2.174}, "iao_charge": 1.53, "iao_charge_in_the_clean_stack": 1.55}], "new_bonds_angstrom": {"O108–Zn261": 2.16, "Hf150–O207": 2.56, "O183–Zn261": 2.05, "O238–Zn261": 2.04, "O244–Zn261": 2.06, "O256–Zn261": 2.11}, "broken_bonds_angstrom": {"O67–Hf145": 3.21, "O125–Hf155": 3.01}, "largest_move_of_a_host_atom_angstrom": {"within 5 Å": 0.51, "beyond": 0.29}, "included_correction_for_periodic_images_eV": 0.26, "near_atoms_angstrom": {"Zn261": [-0.09, -0.01, -0.09], "O238": [-0.17, 0.07, 1.95], "O256": [1.95, 0.45, 0.21], "O244": [-0.18, -1.99, -0.63], "O183": [0.04, 0.06, -2.14], "O108": [-1.14, 1.79, -0.65], "O207": [-2.91, -0.49, 0.3], "Zn46": [0.38, 1.91, 2.24], "Hf156": [-0.13, 2.04, -2.53], "Hf175": [0.04, -1.84, -2.71], "Hf155": [3.15, -1.1, 0.45], "O186": [1.82, -2.49, 1.39], "O99": [1.1, 3.13, 0.8], "O62": [-1.02, -2.45, 2.18], "Hf169": [0.19, -3.39, 0.66], "Ga35": [0.11, -1.14, 3.33], "Hf150": [-2.99, 2.05, 0.04], "Hf162": [2.79, 2.34, -0.17], "O189": [2.65, -2.17, -1.26], "Zn50": [2.97, 0.93, 2.93], "O230": [3.41, -0.96, 2.59], "O106": [4.32, -0.26, -1.17], "O125": [3.96, 1.65, 1.35], "O258": [-3.75, 3.51, -1.53], "Hf141": [2.84, -4.23, -1.66], "O219": [4.39, 2.83, -1.74], "O192": [5.26, -1.5, 0.84], "O204": [3.69, 4.19, 0.25], "O67": [3.98, -3.97, 0.17], "O225": [-4.67, 3.53, 0.86], "Zn53": [2.88, -5.33, 1.13], "Hf152": [-5.17, -3.58, 0.76], "In39": [-5.5, 2.55, 2.5], "O224": [-4.06, -5.16, -0.13], "Hf145": [5.41, 4.34, -0.85], "O184": [4.79, -5.18, -2.06]}}, "change of HSE06's formation energy in a cell of twice the area, eV": -0.16}], "to_add_to_HSE06's_formation_energies_eV": {"with Hf from amorphous HfO₂ that is in equilibrium with the element O": -10.39}, "charges_tried_and_not_held": {"TASK": {"+1": "a hole lay in the stack's own filled states, wholly or in part"}, "r²SCAN": {"+4": "a hole lay in the stack's own filled states, wholly or in part", "+3": "a hole lay in the stack's own filled states, wholly or in part", "+1": "a hole lay in the stack's own filled states, wholly or in part"}}, "agreement_of_the_functionals": {"formation_energies_of_one_sign": "5 of 5"}, "run_times": ["r²SCAN relaxation in our DFT code, 9 runs (260 atoms): 174 to 403 s each on 16 vCPUs (AMD EPYC, AMD EPYC 9755, Intel Xeon, Intel Xeon 6975P-C).", "search of the defect's forms with the learned potential PET-MAD, 2 runs (260 atoms): 220 to 225 s each on 16 vCPUs (AMD EPYC, Intel Xeon).", "r²SCAN single point with a search for lower states in our DFT code (260 atoms): 201 s on 32 vCPUs (AMD EPYC).", "r²SCAN rough single points on the proposed forms in our DFT code, 4 runs (260 atoms): 221 to 379 s each on 16 vCPUs (AMD EPYC, AMD EPYC 9755, Intel Xeon, Intel Xeon 6975P-C).", "r²SCAN relaxation in our DFT code, 16 runs (260 atoms): 15 to 43 s each on one H100.", "relaxations with a learned potential, and not DFT, 6 runs (260 atoms): 6 to 17 s each on one shared H100.", "r²SCAN single point with a search for lower states in our DFT code, 3 runs (260 atoms): 18 to 38 s each on one H100.", "HSE06 relaxation in our DFT code (260 atoms): 405 s on 32 vCPUs (AMD EPYC).", "HSE06 single point with a search for lower states in our DFT code (260 atoms): 1,134 s on 32 vCPUs (AMD EPYC).", "HSE06 relaxation in our DFT code, 11 runs (260 to 520 atoms): 24 to 201 s each on one H100.", "HSE06 single point with a search for lower states in our DFT code, 8 runs (260 atoms): 63 to 229 s each on one H100.", "HISS single point with a search for lower states in our DFT code, 5 runs (260 atoms): 81 to 228 s each on one H100.", "HISS single point with a search for lower states in our DFT code (260 atoms): 1,857 s on 32 vCPUs (Intel Xeon).", "TASK single point with a search for lower states in our DFT code, 5 runs (260 atoms): 18 to 53 s each on one H100.", "TASK single point with a search for lower states in our DFT code (260 atoms): 219 s on 32 vCPUs (AMD EPYC).", "HSE06 relaxation in our DFT code (520 atoms): 54 s on one H200."]}